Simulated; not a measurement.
{"series": "A molecule breaks one of a surface atom's bonds (the etchant: H₂O₂; the proton's relay: none; the atom's end groups: F₃; the atom's bonds to the solid: 1; the earlier steps: 2 × HF; the kind of bond: one to the solid)", "what_changes": "the surface and its site", "about": "These values are gathered from the members' own records, and the series may have further members that aren't given here. A pair of members is compared in the methods that have both. The methods disagree on it if two put it in opposite orders, each by more than any stated margin, and it's otherwise too close to tell if one is within that margin. Signs are counted likewise. A percentage is null where the mean size is within the margin. Agreement between methods doesn't show that they're right.", "quantities": [{"quantity": "the adsorption energy, in eV", "methods_and_checks": [{"for": ["Si(100)-(2×1), with one H on each dimer atom; site 1; (*Si)SiF₃; bond to *Si (a back bond)"], "about": "Plane-wave PAW DFT on slabs in the DFT code, with no zero-point terms. A learned potential proposed the structures, r²SCAN+rVV10 converged them, and any other method is a single point on those. Where 17 saddles from the same search were set against experiments, mostly for small molecules on silicon and metals, r²SCAN+rVV10's energy from the gas was off by 0.38 eV on average (70% of their mean size), and too low in 16. Against seven measured activation energies of eliminations from silanes, halodisilanes and germanes in the gas, r²SCAN+rVV10 with zero-point terms was off by 0.18 eV on average (8%), and missed our mark on the changes between like reactions (0.28 eV off, or about 100% of their mean size). On those molecules ωB97M-V (7%) and CCSD(T) (5%) met our marks. The highest step of one atom's removal didn't predict the measured activation energies of eight whole etches of Si and SiO₂, and missed our mark. Three of those, all by halogens or their atoms, had a stage for which no path to a stable product was found, and the other five were off by 0.8 eV on average (about 80%). RPBE has no dispersion term, so can put a state that dispersion binds, as it does a large adsorbed molecule, far too high. The methods' agreement is therefore also counted without it."}, {"for": ["Si(111), with one H on each top Si atom; site 1; (*Si)SiF₃; bond to *Si (a back bond)"], "about": "Plane-wave PAW DFT on slabs in the DFT code, with no zero-point terms. A learned potential proposed the structures, r²SCAN+rVV10 converged them, and any other method is a single point on those. Where 17 saddles from the same search were set against experiments, mostly for small molecules on silicon and metals, r²SCAN+rVV10's energy from the gas was off by 0.38 eV on average (70% of their mean size), and too low in 16. Against seven measured activation energies of eliminations from silanes, halodisilanes and germanes in the gas, r²SCAN+rVV10 with zero-point terms was off by 0.18 eV on average (8%), and missed our mark on the changes between like reactions (0.28 eV off, or about 100% of their mean size). On those molecules ωB97M-V (7%) and CCSD(T) (5%) met our marks. The highest step of one atom's removal didn't predict the measured activation energies of eight whole etches of Si and SiO₂, and missed our mark. Three of those, all by halogens or their atoms, had a stage for which no path to a stable product was found, and the other five were off by 0.8 eV on average (about 80%). RPBE has no dispersion term, so can put a state that dispersion binds, as it does a large adsorbed molecule, far too high. The methods' agreement is therefore also counted without it. A value “on a cluster” is a hybrid's on the slab, corrected to the named method on a cluster that is cut from it, and so isn't independent of that hybrid's."}], "members": [{"member": "Si(100)-(2×1), with one H on each dimer atom; site 1; (*Si)SiF₃; bond to *Si (a back bond)", "note": "Its own record lists a doubt. A search for the etchant's first reaction there has a record of its own. Earlier steps left its group in a pit, and the value includes the relief of any strain there.", "r²SCAN+rVV10": -0.36, "HSE06-D3(BJ)": -0.3, "rev-vdW-DF2": -0.3, "RPBE": 0.13, "ωB97M-V": -0.36}, {"member": "Si(111), with one H on each top Si atom; site 1; (*Si)SiF₃; bond to *Si (a back bond)", "note": "Its own record lists a doubt. A search for the etchant's first reaction there has a record of its own. Earlier steps left its group in a pit, and the value includes the relief of any strain there.", "r²SCAN+rVV10": -0.31, "CCSD(T) on a cluster": -0.26, "HSE06-D3(BJ)": -0.25, "rev-vdW-DF2": -0.26, "RPBE": 0.08, "ωB97M-V on a cluster": -0.27}], "agreement": {"margin": 0.03, "all methods but RPBE and CCSD(T) on a cluster and ωB97M-V on a cluster": {"on_each_member's_sign": {"agree": 2, "disagree": 0}, "on_each_pair's_order": {"agree": 1, "disagree": 0}}, "all methods": {"on_each_member's_sign": {"agree": 0, "disagree": 2}, "on_each_pair's_order": {"agree": 0, "disagree": 1}}, "HSE06-D3(BJ) against r²SCAN+rVV10": {"on_each_member's_sign": {"agree": 2, "disagree": 0}, "on_each_pair's_order": {"agree": 1, "disagree": 0}, "mean_difference": 0.06, "mean_absolute_difference_as_percent_of_the_mean_size": 17.9, "mean_absolute_difference_in_changes_between_members_as_percent_of_their_mean_size": 0.0}, "rev-vdW-DF2 against r²SCAN+rVV10": {"on_each_member's_sign": {"agree": 2, "disagree": 0}, "on_each_pair's_order": {"agree": 1, "disagree": 0}, "mean_difference": 0.055, "mean_absolute_difference_as_percent_of_the_mean_size": 16.4, "mean_absolute_difference_in_changes_between_members_as_percent_of_their_mean_size": 20.0}, "RPBE against r²SCAN+rVV10": {"on_each_member's_sign": {"agree": 0, "disagree": 2}, "on_each_pair's_order": {"agree": 0, "disagree": 1}, "mean_difference": 0.44, "mean_absolute_difference_as_percent_of_the_mean_size": 131.3, "mean_absolute_difference_in_changes_between_members_as_percent_of_their_mean_size": 200.0}}}, {"quantity": "the reaction energy, in eV", "methods_and_checks": [{"for": ["Si(100)-(2×1), with one H on each dimer atom; site 1; (*Si)SiF₃; bond to *Si (a back bond)"], "about": "Plane-wave PAW DFT on slabs in the DFT code, with no zero-point terms. A learned potential proposed the structures, r²SCAN+rVV10 converged them, and any other method is a single point on those. Where 17 saddles from the same search were set against experiments, mostly for small molecules on silicon and metals, r²SCAN+rVV10's energy from the gas was off by 0.38 eV on average (70% of their mean size), and too low in 16. Against seven measured activation energies of eliminations from silanes, halodisilanes and germanes in the gas, r²SCAN+rVV10 with zero-point terms was off by 0.18 eV on average (8%), and missed our mark on the changes between like reactions (0.28 eV off, or about 100% of their mean size). On those molecules ωB97M-V (7%) and CCSD(T) (5%) met our marks. The highest step of one atom's removal didn't predict the measured activation energies of eight whole etches of Si and SiO₂, and missed our mark. Three of those, all by halogens or their atoms, had a stage for which no path to a stable product was found, and the other five were off by 0.8 eV on average (about 80%). RPBE has no dispersion term, so can put a state that dispersion binds, as it does a large adsorbed molecule, far too high. The methods' agreement is therefore also counted without it."}, {"for": ["Si(111), with one H on each top Si atom; site 1; (*Si)SiF₃; bond to *Si (a back bond)"], "about": "Plane-wave PAW DFT on slabs in the DFT code, with no zero-point terms. A learned potential proposed the structures, r²SCAN+rVV10 converged them, and any other method is a single point on those. Where 17 saddles from the same search were set against experiments, mostly for small molecules on silicon and metals, r²SCAN+rVV10's energy from the gas was off by 0.38 eV on average (70% of their mean size), and too low in 16. Against seven measured activation energies of eliminations from silanes, halodisilanes and germanes in the gas, r²SCAN+rVV10 with zero-point terms was off by 0.18 eV on average (8%), and missed our mark on the changes between like reactions (0.28 eV off, or about 100% of their mean size). On those molecules ωB97M-V (7%) and CCSD(T) (5%) met our marks. The highest step of one atom's removal didn't predict the measured activation energies of eight whole etches of Si and SiO₂, and missed our mark. Three of those, all by halogens or their atoms, had a stage for which no path to a stable product was found, and the other five were off by 0.8 eV on average (about 80%). RPBE has no dispersion term, so can put a state that dispersion binds, as it does a large adsorbed molecule, far too high. The methods' agreement is therefore also counted without it. A value “on a cluster” is a hybrid's on the slab, corrected to the named method on a cluster that is cut from it, and so isn't independent of that hybrid's."}], "members": [{"member": "Si(100)-(2×1), with one H on each dimer atom; site 1; (*Si)SiF₃; bond to *Si (a back bond)", "note": "Its own record lists a doubt. A search for the etchant's first reaction there has a record of its own. Earlier steps left its group in a pit, and the value includes the relief of any strain there.", "r²SCAN+rVV10": -5.19, "HSE06-D3(BJ)": -4.97, "rev-vdW-DF2": -4.88, "RPBE": -5.08, "ωB97M-V": -5.19}, {"member": "Si(111), with one H on each top Si atom; site 1; (*Si)SiF₃; bond to *Si (a back bond)", "note": "Its own record lists a doubt. A search for the etchant's first reaction there has a record of its own. Earlier steps left its group in a pit, and the value includes the relief of any strain there.", "r²SCAN+rVV10": -5.24, "CCSD(T) on a cluster": -5.35, "HSE06-D3(BJ)": -5.01, "rev-vdW-DF2": -4.93, "RPBE": -5.05, "ωB97M-V on a cluster": -5.26}], "agreement": {"margin": 0.03, "all methods but RPBE and CCSD(T) on a cluster and ωB97M-V on a cluster": {"on_each_member's_sign": {"agree": 2, "disagree": 0}, "on_each_pair's_order": {"agree": 1, "disagree": 0}}, "all methods": {"on_each_member's_sign": {"agree": 2, "disagree": 0}, "on_each_pair's_order": {"agree": 0, "disagree": 0, "too_close_to_tell": 1}}, "HSE06-D3(BJ) against r²SCAN+rVV10": {"on_each_member's_sign": {"agree": 2, "disagree": 0}, "on_each_pair's_order": {"agree": 1, "disagree": 0}, "mean_difference": 0.225, "mean_absolute_difference_as_percent_of_the_mean_size": 4.3, "mean_absolute_difference_in_changes_between_members_as_percent_of_their_mean_size": 20.0}, "rev-vdW-DF2 against r²SCAN+rVV10": {"on_each_member's_sign": {"agree": 2, "disagree": 0}, "on_each_pair's_order": {"agree": 1, "disagree": 0}, "mean_difference": 0.31, "mean_absolute_difference_as_percent_of_the_mean_size": 5.9, "mean_absolute_difference_in_changes_between_members_as_percent_of_their_mean_size": 0.0}, "RPBE against r²SCAN+rVV10": {"on_each_member's_sign": {"agree": 2, "disagree": 0}, "on_each_pair's_order": {"agree": 0, "disagree": 0, "too_close_to_tell": 1}, "mean_difference": 0.15, "mean_absolute_difference_as_percent_of_the_mean_size": 2.9, "mean_absolute_difference_in_changes_between_members_as_percent_of_their_mean_size": 160.0}}}]}